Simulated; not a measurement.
{"formula": "As2Se3", "space_group": "P2_1/c", "property": "a dopant's or impurity's charge states, levels and formation energy", "of": {"defect": "Sn on Se's site", "site": ["Se", "4e", 0.1281, 0.6193, 0.5974]}, "series": ["Guests on Se's site in As2Se3 (P2_1/c)", "Sn on Se's site in different crystals"], "results": {"r²SCAN+rVV10": {"method": {"name": "r²SCAN+rVV10 supercell at one k-point, searched from several starting structures in PBEsol, corrected for its size, and set against HSE06's band edges, with the energies of the states that are stable or nearly so from a larger supercell of 120 atoms at four k-points", "program": "VASP 6.6.1 for the supercells and the alignment of the band edges, and our DFT code for the host's permittivities, gap in HSE06 and competing phases, with our own scripts for the search, the relaxations and the size correction", "known_error": "As it's run here, against 16 measured levels of s and p elements on a site (12 in Si or Ge), this method was 0.09 eV off on average, or 7% of the gap (34% at worst), where guessing mid-gap is 31% off. That passed our mark. It gave no value for 2 more. The tests of the method as it's run here weren't blind: the calculation, and our rules for which values count, were refined after results on those cases had been seen, though nothing was fitted to them. Formation energies were checked only for 8 interstitial 3d metals in Si, and were 0.43 eV (16%) from measured ones on average, and mostly too low.", "formation_energies": "They are VASP's, all shifted by under 0.01 eV, which is our DFT code's difference from it on single points at a charge of 0, each with its own elements. That is because VASP's PAW files here are lighter."}, "values": {"host_band_gap_in_HSE06_eV": 2.0, "stable_charges": [2, 1, 0, -1, -2], "transition_levels": [{"charges": "+2/+1", "below_conduction_band_eV": 1.27}, {"charges": "+1/0", "above_valence_band_eV": 0.74, "below_conduction_band_eV": 1.25}, {"charges": "0/-1", "above_valence_band_eV": 1.57, "below_conduction_band_eV": 0.43}, {"charges": "-1/-2", "above_valence_band_eV": 1.74, "below_conduction_band_eV": 0.26}], "formation_energy_with_fermi_level_at_valence_band_top_eV": {"+2": 0.37, "+1": 1.1, "0": 1.85, "-1": 3.42, "-2": 5.16}, "formation_energy_with_fermi_level_in_mid_gap_eV": 1.85, "growth_for_these_energies": {"favours_the_defect": "most", "chemical_potentials_from_elements_at_0_K_eV": {"Sn": -0.87, "Se": -0.23}, "in_equilibrium_with": ["elemental As", "solid SnSe₂ from the Materials Project"]}, "unpaired_electrons": {"+2": 0, "+1": 1, "0": 0, "-1": 1, "-2": 0}, "capture_of_a_carrier": {"check_of_the_relaxation_energy": {"method": "r²SCAN+rVV10 in VASP, on its own structures, corrected for each cell's size", "in_the_first_supercell_at_one_k_point_eV": 0.18, "in_120_atoms_with_four_k_points_eV": 0.16}, "charge_before": 1, "captures": "electron", "zero_phonon_line_eV": 1.25, "relaxation_energy_eV": 0.18, "mean_phonon_energy_meV": 16, "huang_rhys_factor": 11.0, "classical_barrier_to_nonradiative_capture_eV": 1.61, "emission_peak_if_radiative_eV": 1.07, "emission_width_at_300_K_eV": 0.23}}, "bader_charges": {"method": "Bader's partition of r²SCAN+rVV10's density in our DFT code, on VASP's structures and spins, in units of e. They are usually much smaller than formal charges.", "by_the_cell's_charge": {"+2": {"guest": 0.97, "atom_that_it_replaces": -0.33, "nearest_neighbours": [{"element": "As", "count": 2, "mean_charge": 0.41, "in_the_perfect_crystal": 0.55}, {"element": "Se", "count": 5, "mean_charge": -0.42, "in_the_perfect_crystal": -0.36}]}, "+1": {"guest": 0.81, "atom_that_it_replaces": -0.33, "nearest_neighbours": [{"element": "As", "count": 3, "mean_charge": 0.3, "in_the_perfect_crystal": 0.54}, {"element": "Se", "count": 3, "mean_charge": -0.39, "in_the_perfect_crystal": -0.36}]}, "0": {"guest": 0.72, "atom_that_it_replaces": -0.33, "nearest_neighbours": [{"element": "As", "count": 3, "mean_charge": 0.23, "in_the_perfect_crystal": 0.54}, {"element": "Se", "count": 2, "mean_charge": -0.4, "in_the_perfect_crystal": -0.36}]}, "−1": {"guest": 0.66, "atom_that_it_replaces": -0.33, "nearest_neighbours": [{"element": "As", "count": 2, "in_the_perfect_crystal": 0.54}, {"element": "Se", "count": 2, "mean_charge": -0.46, "in_the_perfect_crystal": -0.35}]}, "−2": {"guest": 0.59, "atom_that_it_replaces": -0.33, "nearest_neighbours": [{"element": "As", "count": 3, "mean_charge": 0.12, "in_the_perfect_crystal": 0.54}, {"element": "Se", "count": 1, "mean_charge": -0.44, "in_the_perfect_crystal": -0.39}]}}}, "second_code": {"method": "Our DFT code repeated the stable states in r²SCAN+rVV10 as single points on VASP's structures and spins, with its own PAW files and its own energies of the elements. It then searched each for a lower electronic state, with the spin free and the atoms held. The structures, the band edges, any change in a larger supercell and any hydrogen-like estimate are taken from the first calculation, so those aren't checked.", "levels_above_valence_band": {"(+2/+1)": {"difference_as_percent_of_the_gap": -0.2}, "(+1/0)": {"VASP_eV": 0.74, "dft_eV": 0.74, "difference_as_percent_of_the_gap": 0.0}, "(0/−1)": {"VASP_eV": 1.57, "dft_eV": 1.58, "difference_as_percent_of_the_gap": 0.5}, "(−1/−2)": {"VASP_eV": 1.74, "dft_eV": 1.76, "difference_as_percent_of_the_gap": 0.9}}, "formation_energy_from_the_elements_in_mid_gap": {"VASP_eV": 1.2, "dft_eV": 1.21, "difference_as_percent": 0.3}, "search_by_charge": {"+2": "It found no state more than 0.05 eV lower.", "+1": "It found no state more than 0.05 eV lower.", "0": "It found no state more than 0.05 eV lower.", "−1": "It found no state more than 0.05 eV lower.", "−2": "It found no state more than 0.05 eV lower."}}, "g0w0": {"method": "Our DFT code ran G₀W₀ from r²SCAN, without spin–orbit coupling, on the host's own cell, with a k-mesh of 4×2×2, and on the defect's closed shells, with the supercell's 60 sites and one k-point. A closed shell's quasiparticle gives the level with the atoms held, and our own code corrects that for the cell's size, taking its charge as a point. VASP's energy of the relaxation that follows is added where an electron leaves, and subtracted where one arrives. A level that takes several electrons at once is the mean of its steps. These levels weren't converged in the cell's size or checked against measurements, and a d or f level can depend strongly on the functional from which G₀W₀ starts.", "host's_gap_eV": 2.13, "levels": {"(+2/+1)": {"r²SCAN+rVV10's_level_as_percent_of_HSE06's_gap": 37, "G₀W₀'s_level_above_its_valence_band_eV": 0.87, "as_percent_of_its_gap": 41, "steps": [{"from_charge": 2, "to_charge": 1, "G₀W₀'s_level_with_the_atoms_held_eV": 1.43, "r²SCAN+rVV10's_relaxation_energy_eV": 0.61, "change_in_a_larger_supercell_eV": 0.04}]}, "(+1/0)": {"r²SCAN+rVV10's_level_as_percent_of_HSE06's_gap": 37, "G₀W₀'s_level_above_its_valence_band_eV": 0.75, "as_percent_of_its_gap": 35, "steps": [{"from_charge": 0, "to_charge": 1, "G₀W₀'s_level_with_the_atoms_held_eV": 0.62, "r²SCAN+rVV10's_relaxation_energy_eV": 0.16, "change_in_a_larger_supercell_eV": -0.03}]}, "(0/−1)": {"r²SCAN+rVV10's_level_as_percent_of_HSE06's_gap": 79, "G₀W₀'s_level_above_its_valence_band_eV": 1.78, "as_percent_of_its_gap": 83, "steps": [{"from_charge": 0, "to_charge": -1, "G₀W₀'s_level_with_the_atoms_held_eV": 2.13, "r²SCAN+rVV10's_relaxation_energy_eV": 0.31, "change_in_a_larger_supercell_eV": -0.05}]}, "(−1/−2)": {"r²SCAN+rVV10's_level_as_percent_of_HSE06's_gap": 87, "G₀W₀'s_level_above_its_valence_band_eV": 1.85, "as_percent_of_its_gap": 87, "steps": [{"from_charge": -2, "to_charge": -1, "G₀W₀'s_level_with_the_atoms_held_eV": 1.42, "r²SCAN+rVV10's_relaxation_energy_eV": 0.41}]}}}}, "HSE06": {"method": {"name": "HSE06 supercell at one k-point, with the atoms relaxed from where r²SCAN+rVV10 left them after a search in PBEsol, and corrected for its size, with r²SCAN+rVV10's changes of energy in a larger supercell of 120 atoms at four k-points", "program": "Our DFT code, after the semilocal runs in VASP 6.6.1, with our own scripts for the search, the relaxations and the size correction", "known_error": "As it's run here, against 18 measured levels of s and p elements on a site (13 in Si or Ge), this method was 0.08 eV off on average, or 9% of the gap (36% at worst), and mostly too high, where guessing mid-gap is 32% off. That passed our mark. The tests of the method as it's run here weren't blind: the calculation, and our rules for which values count, were refined after results on those cases had been seen, though nothing was fitted to them."}, "values": {"host_band_gap_eV": 2.04, "stable_charges": [2, 0, -1, -2], "further_charges_may_be_stable": true, "transition_levels": [{"charges": "+2/0", "above_valence_band_eV": 0.77, "below_conduction_band_eV": 1.27}, {"charges": "0/-1", "above_valence_band_eV": 1.67, "below_conduction_band_eV": 0.36}, {"charges": "-1/-2", "above_valence_band_eV": 1.76, "below_conduction_band_eV": 0.28}]}}, "DD-RSH-CAM": {"method": {"name": "DD-RSH-CAM supercell at one k-point, with the atoms relaxed from where r²SCAN+rVV10 left them after a search in PBEsol, and corrected for its size, with r²SCAN+rVV10's changes of energy in a larger supercell of 120 atoms at four k-points", "program": "Our DFT code, after the semilocal runs in VASP 6.6.1, with our own scripts for the search, the relaxations and the size correction", "known_error": "As it's run here, against 16 measured levels of s and p elements on a site (13 in Si or Ge), this method was 0.10 eV off on average, or 10% of the gap (42% at worst), and mostly too high, where guessing mid-gap is 31% off. That passed our mark. It gave no value for 2 more. The tests of the method as it's run here weren't blind: the calculation, and our rules for which values count, were refined after results on those cases had been seen, though nothing was fitted to them."}, "values": {"host_band_gap_eV": 2.16, "stable_charges": [2, 0, -1, -2], "further_charges_may_be_stable": true, "transition_levels": [{"charges": "+2/0", "above_valence_band_eV": 0.85, "below_conduction_band_eV": 1.31}, {"charges": "0/-1", "above_valence_band_eV": 1.75, "below_conduction_band_eV": 0.4}, {"charges": "-1/-2", "above_valence_band_eV": 1.82, "below_conduction_band_eV": 0.33}]}}}, "formation_energy_from_the_elements_in_mid_gap": {"about": "The guest comes from its element at 0 K, and any atom that it replaces returns to its own, so no compound limits their chemical potentials. The Fermi level is in the middle of HSE06's gap, and each method has its own lowest charge there. The elements have r²SCAN's structures and magnetic orders in each method, but for weak moments and moves worth under 0.05 eV, and any change that r²SCAN found in a larger supercell is added in each. Unless it's noted otherwise, the r²SCAN and rev-vdW-DF2 values are VASP's, shifted by our DFT code's difference from it on single points in r²SCAN. The HSE06 value comes from the same code and supercells as its levels, with no dispersion forces. The rev-vdW-DF2 value comes from single points in VASP on r²SCAN's structures and spins, at each charge within 0.5 eV of the lowest in r²SCAN. HSE06's and rev-vdW-DF2's formation energies haven't been checked against measurements.", "r²SCAN+rVV10": {"program": "VASP, shifted towards our DFT code", "charge": 0, "energy_eV": 1.21}, "HSE06": {"program": "our DFT code", "charge": 0, "energy_eV": 1.25, "by_charge_with_fermi_level_at_valence_band_top_eV": {"+2": -0.28, "0": 1.25, "−1": 2.93, "−2": 4.68}}, "rev-vdW-DF2": {"program": "VASP, shifted towards our DFT code", "charge": 0, "energy_eV": 0.95}, "agreement": {"on_the_sign": "they agree", "spread_eV": 0.3, "spread_as_percent_of_the_mean_size": 26}}, "explaining_quantities": {"about": "These are for the first supercell, and the charges that came out stable, except those whose energy is only an estimate. Each functional relaxes from the last one's structure, and stops once it's predicted to gain under 8 meV more (16 in r²SCAN, after its first step), so distances may be a few hundredths of an Å off its own minimum, or still the last one's. One k-point can split bonds that should be equal, by as much as 6% for a soft centre in a narrow gap, and so a splitting of that size doesn't show a real distortion. A guest's move off its site may be false too. Orbitals are Kohn–Sham ones at the supercell's one k-point, which misses the band edges, and count from that functional's own valence-band top with no correction for the cell's charge, so they aren't transition levels. The nearest atoms needn't all be bonded.", "host_band_edges_on_r²SCAN+rVV10's_structure_with_the_mean_potentials_aligned": {"r²SCAN+rVV10": {"valence_band_top_eV": 0.0, "conduction_band_bottom_eV": 1.48}, "HSE06": {"valence_band_top_eV": -0.25, "conduction_band_bottom_eV": 1.75}}, "host_static_permittivity_in_r²SCAN_principal_values": [7.4, 12.0, 14.9], "r²SCAN+rVV10": {"moments_and_shares": "within VASP's atomic spheres", "nearest_atoms_of_the_replaced_atom_Å": {"As": [2.4, 2.42]}, "by_charge": {"+2": {"nearest_atoms_Å": {"Se": [2.79, 2.79, 3.06, 3.25, 3.28], "As": [3.37, 3.38]}, "guest_off_its_site_Å": 1.68, "largest_move_of_a_host_atom_Å": 0.87, "the_cell's_moment_μB": 0, "highest_filled_orbital": {"eV": -0.11, "percent_on_the_guest": 1}, "lowest_empty_orbital": {"eV": 1.35, "percent_on_the_guest": 2}}, "+1": {"nearest_atoms_Å": {"As": [2.76, 2.86, 3.17], "Se": [3.16, 3.18, 3.2]}, "guest_off_its_site_Å": 0.68, "largest_move_of_a_host_atom_Å": 0.31, "the_cell's_moment_μB": 1, "moment_on_the_guest_μB": 0.17, "highest_filled_orbital": {"eV": 0.38, "percent_on_the_guest": 24}, "lowest_empty_orbital": {"eV": 0.76, "percent_on_the_guest": 26}}, "0": {"nearest_atoms_Å": {"As": [2.77, 2.79, 3.06], "Se": [3.21, 3.26, 3.44]}, "guest_off_its_site_Å": 0.68, "largest_move_of_a_host_atom_Å": 0.21, "the_cell's_moment_μB": 0, "highest_filled_orbital": {"eV": 0.56, "percent_on_the_guest": 26}, "lowest_empty_orbital": {"eV": 1.54, "percent_on_the_guest": 14}}, "-1": {"nearest_atoms_Å": {"As": [2.72, 2.72, 3.38], "Se": [2.77, 3.26]}, "guest_off_its_site_Å": 0.23, "largest_move_of_a_host_atom_Å": 0.87, "the_cell's_moment_μB": 1, "moment_on_the_guest_μB": 0.03, "highest_filled_orbital": {"eV": 0.64, "percent_on_the_guest": 28}, "lowest_empty_orbital": {"eV": 1.35, "percent_on_the_guest": 6}}, "-2": {"nearest_atoms_Å": {"As": [2.75, 2.77, 2.79], "Se": [3.33, 3.37]}, "guest_off_its_site_Å": 0.57, "largest_move_of_a_host_atom_Å": 0.8, "the_cell's_moment_μB": 0, "highest_filled_orbital": {"eV": 0.76, "percent_on_the_guest": 30}, "lowest_empty_orbital": {"eV": 1.6, "percent_on_the_guest": 2}}}}, "HSE06": {"moments_and_shares": "Hirshfeld's and Voronoi's, in our DFT code", "nearest_atoms_of_the_replaced_atom_Å": {"As": [2.38, 2.41]}, "by_charge": {"+2": {"nearest_atoms_Å": {"Se": [2.77, 2.8, 3.02, 3.22, 3.27], "As": [3.36, 3.37]}, "guest_off_its_site_Å": 1.7, "largest_move_of_a_host_atom_Å": 0.88, "the_cell's_moment_μB": 0, "highest_filled_orbital": {"eV": -0.12, "percent_on_the_guest": 1}, "lowest_empty_orbital": {"eV": 1.89, "percent_on_the_guest": 3}}, "0": {"nearest_atoms_Å": {"As": [2.76, 2.77, 3.07], "Se": [3.23, 3.27, 3.45]}, "guest_off_its_site_Å": 0.68, "largest_move_of_a_host_atom_Å": 0.23, "the_cell's_moment_μB": 0, "highest_filled_orbital": {"eV": 0.66, "percent_on_the_guest": 23}, "lowest_empty_orbital": {"eV": 2.08, "percent_on_the_guest": 16}}, "-1": {"nearest_atoms_Å": {"As": [2.73, 2.73], "Se": [2.75, 3.26]}, "guest_off_its_site_Å": 0.23, "largest_move_of_a_host_atom_Å": 0.88, "the_cell's_moment_μB": 1, "moment_on_the_guest_μB": 0.05, "highest_filled_orbital": {"eV": 0.76, "percent_on_the_guest": 25}, "lowest_empty_orbital": {"eV": 1.88, "percent_on_the_guest": 5}}, "-2": {"nearest_atoms_Å": {"As": [2.76, 2.76, 2.77], "Se": [3.35, 3.39]}, "guest_off_its_site_Å": 0.55, "largest_move_of_a_host_atom_Å": 0.81, "the_cell's_moment_μB": 0, "highest_filled_orbital": {"eV": 0.86, "percent_on_the_guest": 27}, "lowest_empty_orbital": {"eV": 2.18, "percent_on_the_guest": 2}}}}, "DD-RSH-CAM": {"moments_and_shares": "Hirshfeld's and Voronoi's, in our DFT code", "nearest_atoms_of_the_replaced_atom_Å": {"As": [2.38, 2.41]}, "by_charge": {"+2": {"nearest_atoms_Å": {"Se": [2.78, 2.8, 3.03, 3.22, 3.27], "As": [3.36, 3.37]}, "guest_off_its_site_Å": 1.7, "largest_move_of_a_host_atom_Å": 0.88, "the_cell's_moment_μB": 0, "highest_filled_orbital": {"eV": -0.12, "percent_on_the_guest": 1}, "lowest_empty_orbital": {"eV": 2.02, "percent_on_the_guest": 3}}, "0": {"nearest_atoms_Å": {"As": [2.78, 2.78, 3.07], "Se": [3.23, 3.27, 3.44]}, "guest_off_its_site_Å": 0.69, "largest_move_of_a_host_atom_Å": 0.23, "the_cell's_moment_μB": 0, "highest_filled_orbital": {"eV": 0.68, "percent_on_the_guest": 23}, "lowest_empty_orbital": {"eV": 2.21, "percent_on_the_guest": 16}}, "-1": {"nearest_atoms_Å": {"As": [2.74, 2.74, 3.42], "Se": [2.75, 3.25]}, "guest_off_its_site_Å": 0.24, "largest_move_of_a_host_atom_Å": 0.88, "the_cell's_moment_μB": 1, "moment_on_the_guest_μB": 0.05, "highest_filled_orbital": {"eV": 0.78, "percent_on_the_guest": 25}, "lowest_empty_orbital": {"eV": 2.0, "percent_on_the_guest": 5}}, "-2": {"nearest_atoms_Å": {"As": [2.77, 2.77, 2.79], "Se": [3.35, 3.39]}, "guest_off_its_site_Å": 0.55, "largest_move_of_a_host_atom_Å": 0.81, "the_cell's_moment_μB": 0, "highest_filled_orbital": {"eV": 0.87, "percent_on_the_guest": 27}, "lowest_empty_orbital": {"eV": 2.31, "percent_on_the_guest": 2}}}}}, "structure": {"host": {"relaxed_in": "r²SCAN+rVV10", "relaxed_by": "our DFT code", "cell": {"a": 4.322, "b": 9.996, "c": 12.807, "beta": 109.2}, "sites": [["As", "4e", 0.108, 0.1757, 0.4892], ["As", "4e", 0.3747, 0.1973, 0.7645], ["Se", "4e", 0.1281, 0.6193, 0.5974], ["Se", "4e", 0.3178, 0.0911, 0.3468], ["Se", "4e", 0.4401, 0.702, 0.3782]], "starting_structure": "a measured one from the Crystallography Open Database"}, "defect_in_r²SCAN+rVV10": {"supercell_vectors_Å": [[0.0, 9.996, 0.0], [0.104, 0.0, 12.094], [12.967, 0.0, 0.006]], "the_16_nearest_atoms_from_the_guest_by_charge_Å": {"+2": [["Se", -1.56, -2.28, 0.36], ["Se", 0.77, -1.04, -2.47], ["Se", 2.49, -1.74, 0.32], ["Se", -0.73, 2.2, -2.29], ["Se", 0.7, -0.78, 3.11], ["As", -1.82, 2.16, 1.84], ["As", 2.0, 2.46, 1.15], ["Se", -3.36, 1.26, 0.18], ["As", 1.33, -3.15, -1.39], ["As", 0.48, 3.66, -0.68], ["As", 1.28, -2.93, 2.16], ["Se", -3.62, -1.02, -2.26], ["As", -1.05, -1.78, -4.04], ["Se", -1.32, 4.27, 0.79], ["As", -3.1, -3.18, -1.37], ["Se", 3.23, 2.24, -2.54]], "+1": [["As", 2.03, 1.16, 1.48], ["As", -0.46, 2.38, -1.5], ["Se", 0.03, -1.55, 2.75], ["As", -2.59, 1.33, 1.25], ["Se", -0.03, -1.7, -2.68], ["Se", 1.93, -2.56, -0.04], ["Se", -2.36, -2.66, -0.03], ["Se", 0.43, 2.15, 3.04], ["Se", -1.85, 3.36, 0.2], ["Se", -1.96, 1.32, -3.1], ["Se", 2.24, 3.25, 0.29], ["As", 0.54, -3.67, 1.71], ["Se", 2.5, 1.31, -3.0], ["As", 0.51, -3.82, -1.66], ["Se", -4.17, 0.54, -0.38], ["Se", 4.58, 0.53, -0.34]], "0": [["As", 2.11, 1.1, 1.42], ["As", -0.22, 2.39, -1.41], ["As", -2.45, 1.23, 1.35], ["Se", 0.2, -1.8, -2.65], ["Se", 0.2, -1.64, 2.82], ["Se", 2.15, -2.69, 0.03], ["Se", -2.22, -2.78, 0.03], ["Se", -1.69, 3.27, 0.29], ["Se", -1.73, 1.3, -3.03], ["Se", 0.58, 2.1, 3.05], ["Se", -4.0, 0.45, -0.32], ["Se", 2.52, 3.27, 0.36], ["Se", 2.67, 1.25, -2.94], ["As", 0.74, -3.75, 1.76], ["As", 0.72, -3.91, -1.59], ["Se", 4.78, 0.47, -0.3]], "-1": [["As", -0.67, 2.45, -1.0], ["As", 1.71, 1.01, 1.86], ["Se", 1.71, 0.74, -2.05], ["Se", -0.41, -2.15, -2.42], ["As", -2.75, 1.16, 1.59], ["Se", -0.26, -1.89, 2.98], ["Se", 1.73, -3.08, 0.26], ["Se", -2.08, 1.19, -2.62], ["Se", 0.1, 1.92, 3.44], ["Se", 2.21, 3.16, 0.84], ["Se", -2.62, -2.97, 0.26], ["Se", -2.32, 3.29, 0.62], ["As", 3.36, 2.19, -1.04], ["Se", -4.32, 0.27, -0.04], ["Se", 4.32, 0.24, 0.01], ["As", 0.24, -4.22, -1.36]], "-2": [["As", -2.02, 1.19, 1.44], ["As", 2.02, 1.02, 1.6], ["As", -0.15, 2.4, -1.42], ["Se", 0.24, -1.84, 2.77], ["Se", 0.18, -2.08, -2.64], ["Se", -1.71, 1.17, -2.93], ["Se", -2.11, -2.99, 0.03], ["Se", 2.25, 1.02, -2.7], ["Se", -1.63, 3.28, 0.35], ["Se", -3.72, 0.29, -0.11], ["Se", 2.27, -3.0, 0.03], ["Se", 0.59, 2.03, 3.27], ["Se", 2.43, 3.16, 0.5], ["As", 0.84, -3.97, 1.76], ["As", 0.82, -4.19, -1.59], ["Se", 4.56, 0.3, -0.24]]}}}, "notes": {"on all the methods": ["Charges from +2 to −2 were calculated, in a supercell of 60 atoms whose images lie 10.0 Å apart. There, at one mean-value k-point, away from Γ, VASP relaxed 210 defect structures with PBEsol, and then, with r²SCAN+rVV10, the best at each charge that the defect held. A relaxation stops, often at its first step in the second functional, once it is predicted to gain under 4 meV more in the first or 8 meV in the second (16 after its first step), and that gain is counted. One that runs out of steps may have up to 50 meV left. The size correction (after Kumagai and Oba) uses a static permittivity of 7.4 to 14.9 by axis. Of the structures in PBEsol, 60 began from random distortions on the reported site, at charges of +2, +1, 0, −1 and −2, and six of these came to no usable end. Where PBEsol left other forms near the best there, the lowest few were relaxed in r²SCAN+rVV10 too. Last, eight in PBEsol began from the best structure of a nearby charge. That stage, with its finds carried to nearby charges, lowered the first supercell's own state by 0.59 eV at −2. Each of three sites of Se had its own search through the charges. The numbers here are for the site Se1, on which the defect costs least in r²SCAN+rVV10, to within 0.05 eV, at a charge of 0.", "The levels on the other sites are only for information, and are from r²SCAN+rVV10's energies in the first supercell, counted from HSE06's valence-band top. On Se2 it costs 0.18 eV more in mid-gap, and has (+4/+3) at 0.02 eV; (+3/+2) at 0.35 eV; (+2/+1) at 0.40 eV; (+1/0) at 0.46 eV; (0/−1) at 1.27 eV; (−1/−2) at 1.36 eV. On Se3 it costs 0.17 eV more in mid-gap, and has (+4/+2) at 0.13 eV; (+2/+1) at 0.55 eV; (+1/0) at 0.74 eV; (0/−1) at 1.22 eV; (−1/−2) at 1.62 eV, though not all of that is settled.", "Only the nearest neighbours are listed, so longer bonds may be left out.", "An element's sites are numbered in the order in which the structure lists them.", "Every value leaves out spin–orbit coupling, which in r²SCAN+rVV10 hardly changes the host's gap.", "The host was relaxed with its symmetry kept. On a coarser k-mesh that both codes took, VASP's gap with the supercell's PAW files differs from our DFT code's in HSE06 by −0.006 eV (−0.3%), and in DD-RSH-CAM by +0.011 eV (+0.5%).", "DD-RSH-CAM's share of exact exchange comes from the electronic permittivity in r²SCAN, and wasn't made self-consistent. Fitted to the screening in the random-phase approximation on r²SCAN's bands, its inverse range is 1.20 Å⁻¹.", "The search can still miss a lower structure. In 91 settled defects of a random sample, twelve further random starting structures at each charge that they held lowered the least energy at some Fermi level by over 0.1 eV in 11, in r²SCAN's first supercell. The median of those falls was 0.4 eV (17% of the gap), and the largest 1.9 eV. Counting unstable charges too, 27 of 424 states fell by over 0.1 eV. This record's values include no such further random structures.", "To scale any error here, 0.1 eV is 5% of this crystal's gap in HSE06. The tests and other runs of ours that the methods' notes cite mostly used earlier builds of the programs."], "on r²SCAN+rVV10": ["Aligned by the mean electrostatic potential, HSE06's valence-band top lies 0.25 eV below r²SCAN+rVV10's, and its conduction-band bottom 0.26 eV above r²SCAN+rVV10's, whose gap is 1.48 eV with the supercell's settings. Unless it is said below, a deep level stays put while those edges move, so its depth changes by that edge's shift.", "With r²SCAN+rVV10, VASP also relaxed the states that are stable or nearly so in a larger supercell, of 120 atoms whose images lie 15.7 Å apart, and corrected them likewise. That changed their energies by +0.01 eV at +2, +0.05 eV at +1, +0.02 eV at 0, −0.03 eV at −1 and −0.01 eV at −2. In that cell they and the perfect crystal were last relaxed with four k-points in place of one, which by itself changed their energies by up to 0.12 eV. The results include those changes, while the structures and the relaxation that follows a capture are the first cell's. Any other charge takes the change of the nearest one that was repeated. Counting from the valence-band top, the first cell alone gave (+2/+1) at 0.69 eV; (+1/0) at 0.78 eV; (0/−1) at 1.62 eV; (−1/−2) at 1.72 eV.", "At a charge of −2, it has 3 As at 2.75 to 2.79 Å and 1 Se at 3.33 Å, where Se had 2 As at 2.39 to 2.42 Å, and lies 0.6 Å off the site, and one Se atom has moved 0.8 Å away from the defect's site. At a charge of −1, with one unpaired electron and 55% of the atoms' spin on one As, it has 2 As at 2.72 Å and 2 Se at 2.77 to 3.26 Å, where Se had 2 As at 2.39 to 2.42 Å and 1 Se at 3.36 Å, and one Se atom has moved 0.9 Å towards the defect's site. At a charge of 0, it has 3 As at 2.77 to 3.06 Å and 2 Se at 3.21 to 3.26 Å, where Se had 2 As at 2.39 to 2.42 Å and 1 Se at 3.36 Å, and lies 0.7 Å off the site. At a charge of +1, with one unpaired electron and 52% of the atoms' spin on one Sn and two As, it has 3 As at 2.76 to 3.17 Å and 3 Se at 3.16 to 3.20 Å, where Se had 3 As at 2.39 to 3.32 Å and 1 Se at 3.36 Å, and lies 0.7 Å off the site. At a charge of +2, it has 5 Se at 2.79 to 3.28 Å and 2 As at 3.37 Å, where Se had 3 As at 2.39 to 3.32 Å and 1 Se at 3.45 Å (of which 1 As is now 3.75 Å away), and lies 1.7 Å off the site, and one As atom has moved 0.9 Å towards the defect's site.", "At a charge of +1 the defect can capture an electron from the conduction-band bottom, which frees 1.25 eV. The atoms then move, by 3.8 amu^½ Å in mass-weighted distance, and give 0.18 eV to phonons, so the emission peaks at 1.07 eV. Of that relaxation, 0.03 eV is the correction for the cell's size, mostly for the ions' polarisation beyond it. The motion and its forces are only those within the cell. By the forces that set off that motion, the phonons' mean energy is 16 meV, and so the Huang–Rhys factor is 11. That makes the band 0.13 eV wide at half its height in the cold, and 0.23 eV at 300 K. The two states' parabolas cross 1.6 eV up, which is the classical barrier to capture without light. Any error in HSE06's gap passes into these energies. Stiff modes rule the phonons' mean energy, so the Huang–Rhys factor is a lower bound. In our tests of an earlier version of this method in GaN, emission peaks were 0.15 to 0.9 eV too low, or 4 to 26% of its gap.", "That near the conduction-band bottom, and at so high a charge, (−1/−2) may not lie in the gap at all, given the error of the correction for the cell's size.", "The level (−1/−2) lies inside r²SCAN's own conduction band, and would leave the gap if it moved with that edge to HSE06's. The charges +1 and −1 are stable by 0.09 eV at most, which is within this method's error, so they may not all be stable.", "The chemical potentials rest on energies at 0 K in r²SCAN+rVV10, by our DFT code, of the elements, the host and any competing phases, each relaxed within its symmetry and searched for lower magnetic states in small cells. Those phases were picked from lists of known and predicted crystals by earlier calculations and learned potentials' estimates, so one may have been missed. Unmeasured cells that seem to be only the host with a little of the guest weren't counted."], "on HSE06": ["Our DFT code then relaxed the perfect cell and five of the defect's structures in HSE06, on the same lattice but without dispersion forces. The perfect cell's atoms moved by up to 0.03 Å, which gained 0.11 eV, and the defect's structures were given the same moves beforehand. The valence-band top and the gap of 2.04 eV are HSE06's by our DFT code for the crystal's own cell, whose atoms were relaxed likewise, but on a k-mesh and with its symmetry kept. That widened the gap by 0.04 eV.", "At each structure's end our DFT code searched for a lower electronic state, with the net spin free. The atoms were held in that search, so it can miss a state that is lower only once they have moved. For the states that count it found none more than 0.03 eV lower.", "With r²SCAN+rVV10, VASP also relaxed the states that are stable or nearly so in a larger supercell, of 120 atoms whose images lie 15.7 Å apart, and corrected them likewise. That changed their energies by +0.01 eV at +2, +0.05 eV at +1, +0.02 eV at 0, −0.03 eV at −1 and −0.01 eV at −2. In that cell they and the perfect crystal were last relaxed with four k-points in place of one, which by itself changed their energies by up to 0.12 eV. HSE06 wasn't run in that cell, and its energies at those charges are given the same changes. Any other charge takes the change of the nearest one that was repeated.", "As the Fermi level rises through the gap, the defect's charge goes from +2 to 0, then −1, then −2. (+2/0) lies 0.77 eV above the valence-band top and 1.27 eV below the conduction-band bottom. It takes more than one electron at once, but there the charge +1 lies 0.03 eV higher, so near that a negative U isn't shown. (0/−1) lies 1.67 eV above the valence-band top and 0.36 eV below the conduction-band bottom. (−1/−2) lies 1.76 eV above the valence-band top and 0.28 eV below the conduction-band bottom.", "Counting from the valence-band top, the study from r²SCAN+rVV10's energies, in HSE06's gap of 2.00 eV on r²SCAN's structure, has (+2/+1) at 0.73 eV; (+1/0) at 0.74 eV; (0/−1) at 1.57 eV; (−1/−2) at 1.74 eV.", "At a charge of −2, it has 3 As at 2.76 Å and 1 Se at 3.35 Å, where Se had 2 As at 2.38 to 2.41 Å and 1 Se at 3.38 Å, and lies 0.6 Å off the site, and one Se atom has moved 0.8 Å away from the defect's site. At a charge of −1, with one unpaired electron and 56% of the atoms' spin on one As, it has 2 As at 2.73 Å and 2 Se at 2.75 to 3.26 Å, where Se had 2 As at 2.38 to 2.41 Å and 1 Se at 3.38 Å, and one Se atom has moved 0.9 Å towards the defect's site. At a charge of 0, it has 3 As at 2.76 to 3.07 Å and 2 Se at 3.23 to 3.27 Å, where Se had 2 As at 2.38 to 2.41 Å and 1 Se at 3.38 Å, and lies 0.7 Å off the site. At a charge of +2, it has 5 Se at 2.77 to 3.27 Å and 2 As at 3.37 Å, where Se had 3 As at 2.38 to 3.31 Å (of which 1 As is now 3.74 Å away), and lies 1.7 Å off the site, and one As atom has moved 0.9 Å towards the defect's site.", "The defect's own relaxation in HSE06 gained 0.03 eV at +2, 0.02 eV at +1, 0.01 eV at 0, 0.03 eV at −1 and 0.03 eV at −2.", "The following capture's numbers are only for information, and aren't settled, since one of its two states isn't counted as stable. At a charge of +2 the defect can capture an electron from the conduction-band bottom, which frees 1.24 eV. The atoms then move, by 22.5 amu^½ Å in mass-weighted distance, and give 0.73 eV to phonons, so the emission peaks at 0.51 eV. Any error in HSE06's gap passes into these energies. So this capture's relaxation probably includes a step from one well to another, which one pair of parabolas doesn't describe, and no phonon energy, Huang–Rhys factor, barrier or width is given. This capture is at the level (+2/+1), 0.80 eV above the valence-band top and 1.24 eV below the conduction-band bottom. That isn't among the levels above, since the state at a charge of +1 misses being stable by 0.03 eV where it comes nearest. In that state, with one unpaired electron and 51% of the atoms' spin on one Sn and two As, it has 3 As at 2.76 to 3.13 Å and 3 Se at 3.17 to 3.22 Å, where Se had 3 As at 2.38 to 3.31 Å and 1 Se at 3.38 Å, and lies 0.7 Å off the site.", "That near the conduction-band bottom, and at so high a charge, (−1/−2) may not lie in the gap at all, given the error of the correction for the cell's size.", "The charge −1 is stable by only 0.05 eV, which is within this method's error, so it may not be stable at all."], "on DD-RSH-CAM": ["Our DFT code then relaxed the perfect cell and five of the defect's structures in DD-RSH-CAM, on the same lattice but without dispersion forces. The perfect cell's atoms moved by up to 0.03 Å, which gained 0.12 eV, and the defect's structures were given the same moves beforehand. The valence-band top and the gap of 2.16 eV are DD-RSH-CAM's by our DFT code for the crystal's own cell, whose atoms were relaxed likewise, but on a k-mesh and with its symmetry kept. That widened the gap by 0.04 eV. DD-RSH-CAM's share of exact exchange falls from 100% at short range to 11% at long range, which is the inverse of the crystal's electronic permittivity, and is half way between at 0.4 Å.", "At each structure's end our DFT code searched for a lower electronic state, with the net spin free. The atoms were held in that search, so it can miss a state that is lower only once they have moved. For the states that count it found none more than 0.03 eV lower.", "With r²SCAN+rVV10, VASP also relaxed the states that are stable or nearly so in a larger supercell, of 120 atoms whose images lie 15.7 Å apart, and corrected them likewise. That changed their energies by +0.01 eV at +2, +0.05 eV at +1, +0.02 eV at 0, −0.03 eV at −1 and −0.01 eV at −2. In that cell they and the perfect crystal were last relaxed with four k-points in place of one, which by itself changed their energies by up to 0.12 eV. DD-RSH-CAM wasn't run in that cell, and its energies at those charges are given the same changes. Any other charge takes the change of the nearest one that was repeated.", "As the Fermi level rises through the gap, the defect's charge goes from +2 to 0, then −1, then −2. (+2/0) lies 0.85 eV above the valence-band top and 1.31 eV below the conduction-band bottom. It takes more than one electron at once, but there the charge +1 lies 0.02 eV higher, so near that a negative U isn't shown. (0/−1) lies 1.75 eV above the valence-band top and 0.40 eV below the conduction-band bottom. (−1/−2) lies 1.82 eV above the valence-band top and 0.33 eV below the conduction-band bottom.", "Counting from the valence-band top, the study from r²SCAN+rVV10's energies, in HSE06's gap of 2.0 eV, has (+2/+1) at 0.73 eV; (+1/0) at 0.74 eV; (0/−1) at 1.57 eV; (−1/−2) at 1.74 eV. That puts (+2/+1) 1.27 eV, (+1/0) 1.25 eV, (0/−1) 0.43 eV and (−1/−2) 0.26 eV below HSE06's conduction-band bottom.", "At a charge of −2, it has 3 As at 2.78 Å and 1 Se at 3.35 Å, where Se had 2 As at 2.38 to 2.41 Å and 1 Se at 3.38 Å, and lies 0.6 Å off the site, and one Se atom has moved 0.8 Å away from the defect's site. At a charge of −1, with one unpaired electron and 55% of the atoms' spin on one As, it has 2 As at 2.74 Å and 2 Se at 2.75 to 3.25 Å, where Se had 2 As at 2.38 to 2.41 Å and 1 Se at 3.38 Å, and one Se atom has moved 0.9 Å towards the defect's site. At a charge of 0, it has 3 As at 2.78 to 3.07 Å and 2 Se at 3.23 to 3.27 Å, where Se had 2 As at 2.38 to 2.41 Å and 1 Se at 3.38 Å, and lies 0.7 Å off the site. At a charge of +2, it has 5 Se at 2.78 to 3.27 Å and 2 As at 3.37 Å, where Se had 3 As at 2.38 to 3.31 Å (of which 1 As is now 3.74 Å away), and lies 1.7 Å off the site, and one As atom has moved 0.9 Å towards the defect's site.", "The defect's own relaxation in DD-RSH-CAM gained 0.03 eV at +2, 0.02 eV at +1, 0.01 eV at 0, 0.03 eV at −1 and 0.03 eV at −2.", "The following capture's numbers are only for information, and aren't settled, since one of its two states isn't counted as stable. At a charge of +2 the defect can capture an electron from the conduction-band bottom, which frees 1.29 eV. The atoms then move, by 22.4 amu^½ Å in mass-weighted distance, and give 0.71 eV to phonons, so the emission peaks at 0.58 eV. Of that relaxation, 0.02 eV is the correction for the cell's size, mostly for the ions' polarisation beyond it. The motion and its forces are only those within the cell. Any error in DD-RSH-CAM's gap passes into these energies. So this capture's relaxation probably includes a step from one well to another, which one pair of parabolas doesn't describe, and no phonon energy, Huang–Rhys factor, barrier or width is given. This capture is at the level (+2/+1), 0.86 eV above the valence-band top and 1.29 eV below the conduction-band bottom. That isn't among the levels above, since the state at a charge of +1 misses being stable by 0.02 eV where it comes nearest. In that state, with one unpaired electron and 51% of the atoms' spin on one Sn and two As, it has 3 As at 2.77 to 3.13 Å and 3 Se at 3.17 to 3.22 Å, where Se had 3 As at 2.38 to 3.31 Å and 1 Se at 3.38 Å, and lies 0.7 Å off the site.", "The charge −1 is stable by only 0.04 eV, which is within this method's error, so it may not be stable at all."]}, "run_times": ["HSE06 single point, with a search for lower states, in our DFT code, 2 runs (60 atoms): 222 to 341 s each on 8 vCPUs (AMD EPYC).", "HSE06 relaxation, with a search for lower states, in our DFT code (60 atoms): 16 s on one H200.", "HSE06 band edges of the host in our DFT code (20 atoms): 18 s on 16 vCPUs (AMD EPYC).", "HSE06 relaxation of the host's own cell in our DFT code (20 atoms): 133 s on 8 vCPUs (Intel Xeon).", "HSE06 band edges of the host in our DFT code (20 atoms): 52 s on 8 vCPUs (AMD EPYC).", "HSE06 relaxation, with a search for lower states, in our DFT code, 5 runs (60 atoms): 433 to 1,469 s each on 8 vCPUs (AMD EPYC, Intel Xeon).", "DD-RSH-CAM single point, with a search for lower states, in our DFT code, 2 runs (60 atoms): 384 to 494 s each on 8 vCPUs (AMD EPYC).", "DD-RSH-CAM relaxation, with a search for lower states, in our DFT code, 6 runs (60 atoms): 313 to 5,589 s each on 8 vCPUs (AMD EPYC, Intel Xeon).", "DD-RSH-CAM band edges of the host in our DFT code (20 atoms): 24 s on 16 vCPUs (AMD EPYC).", "DD-RSH-CAM relaxation of the host's own cell in our DFT code (20 atoms): 84 s on 8 vCPUs (AMD EPYC).", "DD-RSH-CAM band edges of the host in our DFT code (20 atoms): 127 s on 8 vCPUs (Intel Xeon).", "HSE06 single point of a reference in our DFT code, 2 runs (2 to 3 atoms): 12 to 17 s each on 8 vCPUs (AMD EPYC).", "r²SCAN+rVV10 single point, with a search for lower states, in our DFT code, 6 runs (60 atoms): 63 to 366 s each on 8 vCPUs (AMD EPYC, Intel Xeon).", "r²SCAN+rVV10 single point of a reference in our DFT code, 2 runs (2 to 3 atoms): 3 to 5 s each on 8 vCPUs (AMD EPYC, Intel Xeon).", "G₀W₀ of the host in our DFT code (20 atoms): 68 s on 16 vCPUs (Intel Xeon).", "G₀W₀ of a doped supercell in our DFT code, 3 runs (60 atoms): 142 to 206 s each on 16 vCPUs (Intel Xeon)."]}